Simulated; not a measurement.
{"material": "amorphous SiO₂/largely crystalline HfO₂ with an oxide layer of 75% Yb and 25% Ta", "family": "dipole layers between amorphous silica and largely crystalline hafnia", "design": {"dopant": "Yb", "codopant": "Ta", "share": 25}, "added_cations_1e14_per_cm2": {"Ta": 1.81, "Yb": 5.44}, "method": "Learned potentials made this structure. NEP89 quenched the two films, and PET-MAD relaxed them, and then, with every mass set to 25 u, melted the middle of the stack at 5000 K, held it at 3200 K for 4.5 ps, cooled it to 1400 K in 9 ps and then to 100 K, and relaxed it. r²SCAN in VASP at 420 eV (PAW, Γ point, dipole correction) then relaxed it for up to 12 steps, towards 0.12 eV/Å. Atoms tagged 0 stayed where the potentials put them, and those tagged 2 moved as one body. A threshold shift is the vacuum step of a blank, which is the same stack with a layer of HfO₂, less this stack's. The learned potential is poor for open 4f shells, so it melted Lu in place of Yb, and only the DFT relaxation tells the two apart. There Yb is trivalent, with its 4f electrons held in the core, so their levels are left out of the gap. Our DFT code has no PAW file of Eu, Gd or Yb with 4f in the core, so VASP calculated these cells. The undoped ones are our DFT code's.", "check_against_measurements": "This method missed its check: for six elements, differences between mean shifts were 0.32 V off, where 0.25 was allowed and predicting no change gives 0.44. That supports a large change's direction, and not its size. The other quantities are unchecked. No measured shift was compared for Yb.", "limits": "There is no silicon channel, gate metal or fixed charge, and the layer was put at the interface by hand. The potentials have no explicit long-range electrostatics. PET-MAD's energies favour large dipoles more than r²SCAN's do, so it probably exaggerates differences between layers. The slab's free faces can set its gap. The melt's height is fixed by an assumed volume for each oxide, which the added thickness mostly repeats.", "note": "This is one small glass. Its step scatters from glass to glass by 0.6 to 1.2 V, depending on the layer, so only the mean of many is a prediction. A state's shares are of its weight inside VASP's PAW spheres, and another division would give other shares.", "zero_of_the_shifts": "The blank only adds HfO₂ to HfO₂, which should shift nothing, yet its vacuum step lies 0.26 ± 0.05 V from that of the stack with no layer, for an unknown cause. So the zero of these shifts is unsure by about that much, and those from the blank were mostly more negative than the measured ones.", "threshold_shift_of_all_cells_V": {"mean": 0.003, "standard_error": 0.075, "cells": 128, "mean_from_the_stack_with_no_layer": 0.268}, "r2SCAN": {"vacuum_step_hafnia_less_silica_eV": -2.541, "slab_gap_eV": 3.563, "highest_filled_state_shares": {"Si": 0.01, "O": 0.95, "Hf": 0.0, "Yb": 0.04, "Ta": 0.0}, "lowest_empty_state_shares": {"Si": 0.0, "O": 0.14, "Hf": 0.19, "Yb": 0.02, "Ta": 0.65}, "threshold_shift_V": 0.688, "largest_force_left_eV_per_angstrom": 0.428, "dopants": {"Ta": {"effective_coordination_number": 5.67, "oxygen_bond_angstrom": 1.979, "share_of_its_oxygens_on_Si": 0.33, "share_of_its_oxygens_on_Hf": 0.5}, "Yb": {"effective_coordination_number": 5.05, "oxygen_bond_angstrom": 2.199, "share_of_its_oxygens_on_Si": 0.5, "share_of_its_oxygens_on_Hf": 0.5}}, "Si_O_Si_bridges": 40, "oxygens_on_one_Si": 16, "O_O_bonds": 0}, "structure_from_the_learned_potentials": {"cell_angstrom": [10.5, 10.5, 29.0], "elements": "Si Si Si O O O O O Si O O O O O O O O O Si O Si O O O Si O O O O O Si O Si O O Si Si O Si Si Si O O O Si O O O Si O O Si O Si Si O O O O O O O O Si O O O Si Si O Si Si Hf O O Hf Hf O Hf O O O O O O Hf O Hf O Hf Hf O O Hf Hf O O O O Hf O O Hf O O O O Hf Hf Hf O Hf O O O O O Hf O O O O O Hf O Hf Hf O Hf O O O Hf O Hf O O O O O Hf O O O O O O O Yb O O Yb Yb Ta Yb O Yb O Yb O O O O O Ta O", "tags": "1010001100100101101101001010101101011000111101100110110100011001010110001221222122211212222212121222111211211122111121211121212211112222212111211111111111111111111111", "positions_angstrom": [[5.954, 9.354, 10.4], [5.356, 6.507, 5.771], [5.573, 1.5, 9.05], [4.18, 5.397, 5.61], [1.628, 4.806, 5.539], [1.114, 8.47, 7.705], [4.742, 2.016, 10.329], [3.578, 5.86, 12.562], [8.049, 5.33, 5.983], [6.78, 2.412, 8.436], [3.103, 3.454, 11.688], [6.089, 2.103, 5.919], [2.906, 4.525, 7.834], [3.444, 0.971, 12.392], [0.042, 10.028, 5.906], [8.688, 4.484, 13.995], [6.595, 7.611, 13.151], [6.75, 5.894, 5.178], [2.938, 5.585, 9.13], [7.304, 9.328, 11.261], [1.043, 8.726, 6.113], [5.673, 7.994, 9.584], [2.514, 9.02, 5.554], [9.442, 9.755, 8.239], [0.761, 2.044, 9.291], [4.476, 9.098, 7.457], [1.335, 8.255, 12.832], [7.927, 3.803, 6.491], [4.656, 9.51, 11.345], [8.487, 1.21, 6.688], [10.143, 3.91, 10.255], [2.082, 1.475, 10.08], [0.017, 8.71, 8.863], [0.811, 0.23, 14.647], [3.513, 2.834, 5.897], [3.303, 1.956, 11.099], [10.137, 4.014, 13.419], [0.571, 7.324, 5.453], [4.574, 1.642, 6.27], [4.758, 7.742, 8.291], [4.488, 10.272, 12.778], [9.875, 2.27, 10.237], [6.191, 0.062, 9.37], [6.045, 0.218, 13.152], [0.358, 5.767, 5.892], [0.963, 3.676, 9.303], [0.56, 9.037, 10.36], [5.62, 6.753, 7.354], [9.351, 6.058, 8.417], [1.747, 5.918, 10.191], [9.079, 4.891, 9.531], [4.083, 9.208, 5.876], [4.223, 5.105, 10.034], [10.23, 0.835, 13.636], [9.804, 0.37, 7.11], [9.615, 7.408, 9.203], [4.896, 7.964, 5.152], [0.142, 5.61, 7.512], [4.504, 1.344, 7.875], [6.957, 9.267, 15.047], [5.692, 4.372, 12.168], [0.369, 1.413, 7.815], [4.37, 0.25, 5.453], [4.227, 4.702, 11.623], [9.456, 5.36, 5.156], [0.151, 0.199, 12.197], [3.315, 7.041, 8.458], [0.221, 9.108, 11.961], [3.644, 0.929, 16.485], [8.207, 6.273, 7.303], [3.06, 4.377, 6.211], [7.349, 2.369, 6.9], [1.902, 9.056, 14.937], [9.874, 5.181, 23.792], [6.378, 7.988, 23.847], [8.224, 10.146, 19.656], [1.128, 9.139, 23.416], [9.876, 10.431, 23.793], [8.125, 3.888, 23.421], [1.068, 0.772, 18.413], [1.126, 7.669, 22.026], [1.125, 5.145, 21.834], [2.875, 5.181, 23.787], [9.326, 8.515, 12.627], [2.676, 2.257, 16.698], [2.876, 1.305, 22.317], [9.865, 2.979, 16.4], [8.128, 9.138, 23.42], [6.373, 2.738, 23.848], [6.375, 1.302, 22.323], [1.126, 3.889, 23.416], [8.124, 2.417, 22.034], [2.148, 5.569, 17.777], [2.877, 6.555, 22.318], [8.043, 5.061, 19.747], [4.634, 10.394, 21.835], [4.78, 6.232, 18.314], [2.877, 7.991, 23.843], [4.632, 5.145, 21.836], [4.626, 3.889, 23.418], [2.796, 3.83, 20.142], [2.915, 6.364, 20.212], [1.301, 9.759, 19.656], [8.127, 7.668, 22.032], [4.485, 0.843, 17.995], [6.326, 9.017, 19.694], [8.125, 5.142, 21.837], [3.16, 7.398, 17.766], [9.994, 7.638, 17.506], [2.679, 2.352, 18.748], [4.629, 7.669, 22.029], [9.874, 1.303, 22.32], [3.268, 8.966, 19.296], [8.413, 3.428, 18.641], [9.909, 9.085, 19.63], [6.378, 3.875, 19.986], [8.125, 10.393, 21.838], [6.458, 2.439, 18.482], [6.376, 5.179, 23.795], [9.593, 1.188, 20.166], [6.475, 6.447, 20.202], [1.247, 7.968, 18.45], [1.124, 10.394, 21.834], [9.849, 2.0, 18.167], [9.879, 7.99, 23.844], [4.688, 10.268, 19.731], [4.63, 9.139, 23.418], [1.124, 2.418, 22.026], [1.336, 5.225, 19.655], [2.945, 0.934, 20.214], [6.367, 1.076, 20.096], [9.907, 5.968, 20.017], [6.378, 6.552, 22.321], [4.627, 2.419, 22.028], [9.875, 6.554, 22.319], [6.377, 10.429, 23.796], [2.878, 10.431, 23.786], [9.942, 5.754, 16.864], [2.874, 2.741, 23.842], [0.259, 8.356, 15.909], [4.569, 4.86, 19.77], [0.852, 3.437, 18.602], [9.876, 2.74, 23.845], [8.087, 0.834, 18.012], [5.246, 8.32, 17.207], [2.812, 10.046, 16.43], [6.846, 2.749, 16.516], [4.554, 3.279, 18.463], [8.073, 4.546, 16.258], [10.332, 2.437, 13.493], [8.097, 8.409, 17.962], [6.779, 0.94, 15.192], [1.006, 4.343, 16.33], [7.597, 9.234, 13.147], [1.606, 6.13, 12.264], [10.314, 4.492, 11.807], [6.95, 5.531, 13.268], [8.649, 0.433, 13.92], [5.293, 7.796, 15.047], [0.842, 4.837, 14.135], [3.874, 9.25, 13.892], [4.743, 1.069, 15.366], [6.46, 5.848, 15.238], [7.494, 5.896, 17.97], [6.436, 7.497, 18.423], [3.076, 7.447, 15.778]]}, "structure_after_r2SCAN": {"cell_angstrom": [10.5, 10.5, 29.0], "elements": "Si Si Si O O O O O Si O O O O O O O O O Si O Si O O O Si O O O O O Si O Si O O Si Si O Si Si Si O O O Si O O O Si O O Si O Si Si O O O O O O O O Si O O O Si Si O Si Si Hf O O Hf Hf O Hf O O O O O O Hf O Hf O Hf Hf O O Hf Hf O O O O Hf O O Hf O O O O Hf Hf Hf O Hf O O O O O Hf O O O O O Hf O Hf Hf O Hf O O O Hf O Hf O O O O O Hf O O O O O O O Yb O O Yb Yb Ta Yb O Yb O Yb O O O O O Ta O", "tags": "1010001100100101101101001010101101011000111101100110110100011001010110001221222122211212222212121222111211211122111121211121212211112222212111211111111111111111111111", "positions_angstrom": [[6.03, 9.352, 10.309], [5.356, 6.507, 5.771], [5.592, 1.483, 9.028], [4.18, 5.397, 5.61], [1.628, 4.806, 5.539], [1.114, 8.47, 7.705], [4.78, 1.978, 10.324], [3.702, 5.855, 12.516], [8.049, 5.33, 5.983], [6.78, 2.412, 8.436], [3.155, 3.459, 11.658], [6.089, 2.103, 5.919], [2.906, 4.525, 7.834], [3.491, 0.971, 12.366], [0.042, 10.028, 5.906], [8.793, 4.458, 13.851], [6.665, 7.614, 12.976], [6.75, 5.894, 5.178], [2.99, 5.572, 9.11], [7.418, 9.326, 11.119], [1.043, 8.726, 6.113], [5.7, 7.967, 9.567], [2.514, 9.02, 5.554], [9.442, 9.755, 8.239], [0.776, 2.03, 9.279], [4.476, 9.098, 7.457], [1.46, 8.284, 12.779], [7.927, 3.803, 6.491], [4.739, 9.557, 11.255], [8.487, 1.21, 6.688], [10.135, 3.89, 10.184], [2.1, 1.479, 10.072], [0.017, 8.71, 8.863], [0.874, 0.21, 14.544], [3.513, 2.834, 5.897], [3.333, 1.951, 11.072], [10.238, 3.994, 13.274], [0.571, 7.324, 5.453], [4.574, 1.642, 6.27], [4.758, 7.742, 8.291], [4.591, 10.308, 12.692], [9.883, 2.25, 10.222], [6.242, 0.044, 9.267], [6.175, 0.223, 13.003], [0.358, 5.767, 5.892], [0.954, 3.662, 9.242], [0.662, 8.998, 10.315], [5.62, 6.753, 7.354], [9.351, 6.058, 8.417], [1.815, 5.88, 10.184], [9.051, 4.87, 9.499], [4.083, 9.208, 5.876], [4.298, 5.082, 9.985], [10.324, 0.835, 13.516], [9.804, 0.37, 7.11], [9.619, 7.402, 9.222], [4.896, 7.964, 5.152], [0.142, 5.61, 7.512], [4.504, 1.344, 7.875], [7.021, 9.257, 14.888], [5.777, 4.299, 12.095], [0.369, 1.413, 7.815], [4.37, 0.25, 5.453], [4.311, 4.67, 11.569], [9.456, 5.36, 5.156], [0.242, 0.188, 12.087], [3.315, 7.041, 8.458], [0.326, 9.096, 11.898], [3.812, 1.014, 16.181], [8.207, 6.273, 7.303], [3.06, 4.377, 6.211], [7.349, 2.369, 6.9], [2.036, 9.084, 14.809], [10.092, 5.182, 23.431], [6.595, 7.989, 23.486], [8.407, 10.153, 19.306], [1.345, 9.14, 23.055], [10.094, 10.432, 23.432], [8.342, 3.89, 23.06], [1.263, 0.794, 18.144], [1.344, 7.67, 21.665], [1.342, 5.146, 21.473], [3.092, 5.182, 23.427], [9.435, 8.481, 12.543], [2.839, 2.345, 16.439], [3.094, 1.307, 21.957], [10.075, 2.974, 16.121], [8.345, 9.139, 23.06], [6.59, 2.74, 23.487], [6.592, 1.303, 21.962], [1.343, 3.89, 23.055], [8.341, 2.419, 21.673], [2.468, 5.456, 17.512], [3.094, 6.556, 21.957], [8.255, 5.074, 19.414], [4.852, 10.396, 21.474], [5.041, 6.205, 18.002], [3.094, 7.992, 23.482], [4.849, 5.147, 21.475], [4.844, 3.89, 23.057], [2.964, 3.847, 19.85], [3.153, 6.361, 19.864], [1.5, 9.748, 19.34], [8.344, 7.669, 21.671], [4.73, 0.864, 17.643], [6.513, 9.038, 19.43], [8.342, 5.143, 21.477], [3.371, 7.342, 17.584], [10.155, 7.58, 17.362], [2.826, 2.382, 18.488], [4.846, 7.671, 21.669], [10.091, 1.304, 21.96], [3.447, 8.99, 18.994], [8.618, 3.44, 18.337], [10.118, 9.102, 19.26], [6.574, 3.923, 19.628], [8.343, 10.394, 21.477], [6.639, 2.463, 18.188], [6.593, 5.18, 23.434], [9.777, 1.178, 19.833], [6.714, 6.47, 19.883], [1.444, 7.795, 18.302], [1.342, 10.396, 21.473], [10.034, 2.007, 17.854], [10.096, 7.992, 23.483], [4.888, 10.285, 19.368], [4.847, 9.14, 23.058], [1.341, 2.419, 21.666], [1.516, 5.254, 19.314], [3.182, 0.947, 19.883], [6.569, 1.083, 19.767], [10.095, 6.01, 19.71], [6.595, 6.554, 21.961], [4.844, 2.421, 21.668], [10.093, 6.555, 21.959], [6.594, 10.43, 23.436], [3.095, 10.433, 23.426], [10.223, 5.708, 16.673], [3.091, 2.742, 23.481], [0.44, 8.352, 15.818], [4.735, 4.839, 19.435], [0.994, 3.445, 18.364], [10.094, 2.742, 23.484], [8.264, 0.86, 17.683], [5.374, 8.366, 17.004], [2.955, 10.152, 16.191], [7.015, 2.804, 16.258], [4.719, 3.247, 18.203], [8.283, 4.559, 16.034], [10.469, 2.428, 13.339], [8.28, 8.496, 17.712], [6.912, 0.939, 15.018], [1.268, 4.297, 16.084], [7.691, 9.23, 12.999], [1.715, 6.123, 12.219], [10.352, 4.508, 11.703], [7.077, 5.543, 13.063], [8.739, 0.452, 13.776], [5.386, 7.774, 14.839], [0.952, 4.83, 13.967], [4.01, 9.245, 13.78], [4.862, 1.192, 15.025], [6.656, 5.867, 15.051], [7.803, 5.991, 17.674], [6.64, 7.534, 18.147], [3.203, 7.474, 15.623]]}, "run_times": ["melt and quench of 2 cells with the learned potential PET-MAD, 64 runs (166 atoms): 2,061 to 5,567 s each on 4 vCPUs (AMD EPYC, Intel Xeon).", "r²SCAN relaxation in VASP, 128 runs (166 atoms): 935 to 7,889 s each on 16 vCPUs (AMD EPYC, Intel Xeon).", "HSE06 single point in VASP, 4 runs (166 atoms): 1,552 to 1,945 s each on 16 vCPUs (AMD EPYC)."]}